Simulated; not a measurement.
{"series": "Capture at the (0/-1) level of C_i in diamond, alone and with a neighbouring defect", "what_changes": "the neighbour", "about": "These values are gathered from the members' own records, and the series may have further members that aren't given here. A pair of members is compared in the methods that have both. The methods disagree on it if two put it in opposite orders, each by more than any stated margin, and it's otherwise too close to tell if one is within that margin. Signs are counted likewise. A percentage is null where the mean size is within the margin. Agreement between methods doesn't show that they're right.", "quantities": [{"quantity": "the level above the valence band, in eV", "methods_and_checks": ["DFT, in supercells of 120 to 224 sites, with the screened hybrid HSE06, r²SCAN with 1/ε∞ of exact exchange (DD-r²SCAN), the middle-range hybrid HISS and plain r²SCAN. Each has its own band edges and its own curves, along the line between the two charges' minima. A small v is a vacancy. HSE06's levels passed their lab check, missing 55 measured ones, mostly in Si, Ge and GaN, by 0.13 eV on average (10% of the gap), while HISS's and r²SCAN's failed it. HSE06's differences within a host missed by 0.14 eV, nearly their own mean size, its only three in oxides were about 0.4 eV too shallow, and no gate oxide or silicon nitride was checked."], "members": [{"member": "C_i", "note": "Its own record has further notes.", "HSE06": 4.21, "DD-r²SCAN": 4.48, "HISS": 4.8, "r²SCAN": 3.69}, {"member": "C_i–H_i", "HSE06": 4.24, "DD-r²SCAN": 4.48, "HISS": 4.81, "r²SCAN": 3.7}, {"member": "C_i–C_i", "note": "Its own record has further notes.", "HSE06": 4.79, "DD-r²SCAN": 4.8, "HISS": 5.23, "r²SCAN": 4.08}, {"member": "N_C–C_i", "HSE06": 4.02, "DD-r²SCAN": 4.27, "HISS": 4.59, "r²SCAN": 3.5}, {"member": "Al_C–C_i", "note": "Its own record has further notes.", "HSE06": 2.47, "DD-r²SCAN": 2.45, "HISS": 2.74, "r²SCAN": 1.88}, {"member": "Si_C–C_i", "note": "Its own record has further notes.", "HSE06": 2.5, "DD-r²SCAN": 2.72, "HISS": 2.94, "r²SCAN": 2.07}, {"member": "S_C–C_i", "HSE06": 4.47, "DD-r²SCAN": 4.55, "HISS": 4.91, "r²SCAN": 3.85}, {"member": "Ge_C–C_i", "note": "Its own record has further notes.", "HSE06": 3.06, "DD-r²SCAN": 3.28, "HISS": 3.54, "r²SCAN": 2.6}], "agreement": {"margin": 0.03, "all methods": {"on_each_member's_sign": {"agree": 8, "disagree": 0}, "on_each_pair's_order": {"agree": 26, "disagree": 0, "too_close_to_tell": 2}}, "DD-r²SCAN against HSE06": {"on_each_member's_sign": {"agree": 8, "disagree": 0}, "on_each_pair's_order": {"agree": 26, "disagree": 0, "too_close_to_tell": 2}, "mean_difference": 0.159, "mean_absolute_difference_as_percent_of_the_mean_size": 4.4, "mean_absolute_difference_in_changes_between_members_as_percent_of_their_mean_size": 12.4}, "HISS against HSE06": {"on_each_member's_sign": {"agree": 8, "disagree": 0}, "on_each_pair's_order": {"agree": 26, "disagree": 0, "too_close_to_tell": 2}, "mean_difference": 0.475, "mean_absolute_difference_as_percent_of_the_mean_size": 12.8, "mean_absolute_difference_in_changes_between_members_as_percent_of_their_mean_size": 11.1}, "r²SCAN against HSE06": {"on_each_member's_sign": {"agree": 8, "disagree": 0}, "on_each_pair's_order": {"agree": 26, "disagree": 0, "too_close_to_tell": 2}, "mean_difference": -0.549, "mean_absolute_difference_as_percent_of_the_mean_size": 14.8, "mean_absolute_difference_in_changes_between_members_as_percent_of_their_mean_size": 10.0}}}, {"quantity": "the mean of the two charges' relaxation energies, in eV", "methods_and_checks": ["DFT, in supercells of 120 to 224 sites, with the screened hybrid HSE06, r²SCAN with 1/ε∞ of exact exchange (DD-r²SCAN), the middle-range hybrid HISS and plain r²SCAN. Each has its own band edges and its own curves, along the line between the two charges' minima. A small v is a vacancy. These missed their lab check: 20 in HSE06, mostly in GaN, were too large by 0.17 eV on average (53% of their mean), as an offset and not a factor, though changes within a host were good to 28%."], "members": [{"member": "C_i", "note": "Its own record has further notes.", "HSE06": 0.09, "DD-r²SCAN": 0.06, "HISS": 0.06, "r²SCAN": 0.06}, {"member": "C_i–H_i", "HSE06": 0.06, "DD-r²SCAN": 0.06, "HISS": 0.06, "r²SCAN": 0.06}, {"member": "C_i–C_i", "note": "Its own record has further notes. r²SCAN's rests on an extended curve.", "HSE06": 0.77, "DD-r²SCAN": 0.79, "HISS": 0.91, "r²SCAN": 0.67}, {"member": "N_C–C_i", "HSE06": 0.06, "DD-r²SCAN": 0.06, "HISS": 0.06, "r²SCAN": 0.06}, {"member": "Al_C–C_i", "note": "Its own record has further notes.", "HSE06": 0.96, "DD-r²SCAN": 1.13, "HISS": 1.3, "r²SCAN": 0.96}, {"member": "Si_C–C_i", "note": "Its own record has further notes.", "HSE06": 0.63, "DD-r²SCAN": 0.8, "HISS": 0.87, "r²SCAN": 0.67}, {"member": "S_C–C_i", "HSE06": 0.17, "DD-r²SCAN": 0.18, "HISS": 0.23, "r²SCAN": 0.14}, {"member": "Ge_C–C_i", "note": "Its own record has further notes.", "HSE06": 0.48, "HISS": 0.58, "r²SCAN": 0.46}]}, {"quantity": "the classical barrier to capturing an electron, in eV, where the level is in the gap and the curves give one under 2.5", "methods_and_checks": ["DFT, in supercells of 120 to 224 sites, with the screened hybrid HSE06, r²SCAN with 1/ε∞ of exact exchange (DD-r²SCAN), the middle-range hybrid HISS and plain r²SCAN. Each has its own band edges and its own curves, along the line between the two charges' minima. A small v is a vacancy. These missed their lab check: half of 16 in HSE06 were 0.12 to 2.3 eV where the measured activation energy is under 0.09, so a high one doesn't show that the real capture is slow."], "members": [{"member": "C_i", "note": "Its own record has further notes. HSE06's is not found, as the level stops moving."}, {"member": "C_i–H_i", "note": "HSE06's is over 2.5."}, {"member": "C_i–C_i", "note": "Its own record has further notes. DD-r²SCAN's and HISS's rest on an extended curve.", "HSE06": 0.06, "DD-r²SCAN": 0.01, "HISS": 0.04, "r²SCAN": 0.09}, {"member": "N_C–C_i", "note": "HSE06's is over 2.5."}, {"member": "Al_C–C_i", "note": "Its own record has further notes. HSE06's is 0.5 to 1.0, by where the extension begins. DD-r²SCAN's, HISS's and r²SCAN's rest on an extended curve."}, {"member": "Si_C–C_i", "note": "Its own record has further notes. HSE06's is not found, as the level stops moving."}, {"member": "S_C–C_i"}, {"member": "Ge_C–C_i", "note": "Its own record has further notes. HSE06's is not found, as the level stops moving."}]}]}